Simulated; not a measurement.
{"step": "CH3CHCH2* → CH3CHCH* + H*", "face": "θ-CuAl₂(101)", "about": "Part of a network of reactions for the thermal atomic layer deposition of CuAl2 on itself. The slab was cut from the crystal at rev-vdW-DF2's lattice (a = 6.044, c = 4.870 Å), and is 6.3 Å thick, with its lowest 42% of atoms held and Al and Cu outermost. In rev-vdW-DF2 its surface energy is 20% above that of the lowest face that was tried, (001), at chemical potentials midway between those of the film's equilibria with its two neighbouring solids. In rev-vdW-DF2's tests of this slab with Cl, CO and an adatom, a finer k-mesh than the energies' moved an energy of adsorption by up to 0.03 eV (2.5%), a wider cell (where the site was the same) by 0.01 eV (1.1%), and more held layers by 0.11 eV (10.4%), where the percentages are of those energies' mean size. By rev-vdW-DF2's static energies this ending would take up more Al even at the film's Al-poor limit, so a lone fragment here binds to a face that would probably be partly covered. The film is taken to be this form of the crystal, though it may grow in another, or be amorphous.", "method": "Plane-wave PAW DFT in our DFT code. rev-vdW-DF2 made the structures and vibrations, from starts that learned potentials proposed, and r²SCAN+rVV10, optB88-vdW and RPBE are single points on those structures. optB88-vdW is close kin to rev-vdW-DF2, so their agreement shows little, and RPBE has no dispersion, so it binds large fragments too weakly. A star marks what is adsorbed. Each fragment is alone in its cell on a clean face, where a film that grows is crowded and rough. Energies are electronic, with no zero-point energy unless they say so. The slab is Al48Cu24, with its lowest 30 atoms held, in a cell of 1.41 nm² by 25 Å, with a dipole correction. Its k-mesh is 2×2 shifted for structures and 3×3 shifted for energies, which are extrapolated from a Gaussian smearing of 0.2 eV. Each energy had a search for lower electronic states. rev-vdW-DF2's also tested for a magnet, and the other methods have spin only where it found one. Wavenumbers are with the slab held still, so by the reduced mass the stretch of a bond to one of its atoms is too low, by up to about half where that atom is much the lighter. Reactants and products are each at their lowest found, and apart, from runs that aren't among those timed here. Free molecules and solids were relaxed in rev-vdW-DF2 too, in cells and meshes of their own, and each method has one cutoff for them and the slab. Atoms count as bonded within 1.22 times the sum of their covalent radii plus 0.1 Å, and hollows of different stacking aren't told apart.", "search": "The learned potential PET-MAD began 18 scans and 40 guesses with the bonds half made, and refined the lowest, which it also tried at 24 other places. Another learned potential climbed from 32 copies of the lowest tops. DFT tried 4 of the lowest paths, and a lower one may exist. Moves between sites and conformers are taken to be faster than the step. One calculator jumped between all these structures, which is the likely cause of any warning on its trajectory's energy.", "known_errors": ["Against 15 barriers of small molecules on Ru, Rh, Ir and NiAl, derived from measurements (three are those of functionals that match molecular beams, one of them RPBE), the mean absolute error was 0.41 eV (46% of the mean size) in rev-vdW-DF2, 0.50 (55%) in r²SCAN+rVV10, 0.35 (39%) in optB88-vdW and 0.16 (18%) in RPBE. On average rev-vdW-DF2 put the 7 from the gas 0.56 eV (77%) too low, the 5 splittings on the surface 0.29 eV (31%) too low and the 3 recombinations 0.28 eV (22%) too high. In rev-vdW-DF2, 29 differences between them of over 0.2 eV (0.87 on average) were 58% off, and 86% had the right sign. So rev-vdW-DF2 missed our pass mark (0.2 eV and 25%, with differences under 50% off and 85% right in sign). RPBE met it. Trends between faces are barely tested. No measured case had a halogen, a precursor or a large ligand, or was on Mo or a silicide.", "A random 162 steps were searched again on PET-MAD alone, about three times as hard and from another seed. In rev-vdW-DF2 its top was over 0.1 eV lower (about 14% of a typical barrier) in 24, and that much higher in 11. Only 10 of the lower ones were converged saddles that lead to the products, and those were at most 0.5 eV lower.", "As a test of the program alone, VASP made r²SCAN+rVV10 single points on the same structures for 1099 steps of smaller fragments without spin. Its barriers differed from our DFT code's by a mean 0.004 eV (0.6% of their mean size), and by at most 0.03."], "outcome": "The top is a saddle that was converged on DFT's forces, with a negative curvature along its mode. DFT relaxations from its two sides gave the structures before and after it. Those could stop at 0.05 eV/Å, so either may be a shelf and no true minimum.", "top_above_the_reactants_eV": {"rev-vdW-DF2": 0.99, "r²SCAN+rVV10": 0.87, "optB88-vdW": 1.09, "RPBE": 1.04, "range": "0.22 eV, 22% of their mean size (0.22 eV without RPBE)"}, "top_above_the_free_molecule_eV": {"rev-vdW-DF2": 0.58, "r²SCAN+rVV10": 0.38, "optB88-vdW": 0.61, "RPBE": 1.38, "range": "1.00 eV, 136% of their mean size (0.23 eV without RPBE)", "signs": "agree"}, "reaction_energy_eV": {"rev-vdW-DF2": -0.22, "r²SCAN+rVV10": -0.48, "optB88-vdW": -0.17, "RPBE": -0.28, "range": "0.31 eV, 108% of their mean size (0.31 eV without RPBE)", "signs": "agree"}, "rates": {"about": "By transition-state theory, at kT/h over the highest in free energy of the top and the two sides, with no tunnelling, diffusion or count of equivalent paths. Where two fragments meet, a constant is per site, and is to be multiplied by both coverages. The adsorbate's atoms vibrate harmonically on a rigid slab, with imaginary modes and those under 50 cm⁻¹ raised to that, which understates the entropy of what is loosely bound.", "°C": [200, 300, 400], "forward": {"rev-vdW-DF2_zero_point_change_to_the_top_eV": -0.13, "rev-vdW-DF2_prefactor_over_the_top_at_300_°C_per_s": "6.9e+12", "log10_rate_constant_per_s": {"rev-vdW-DF2": [3.7, 5.3, 6.5], "r²SCAN+rVV10": [4.9, 6.4, 7.4], "optB88-vdW": [2.6, 4.4, 5.7], "RPBE": [3.1, 4.9, 6.1], "range": [2.3, 2.0, 1.7], "range_without_RPBE": [2.3, 2.0, 1.7]}}, "backward": {"rev-vdW-DF2_zero_point_change_to_the_top_eV": -0.04, "rev-vdW-DF2_prefactor_over_the_top_at_300_°C_per_s": "3.5e+12", "log10_rate_constant_per_s": {"rev-vdW-DF2": [0.1, 2.3, 3.9], "r²SCAN+rVV10": [-1.4, 1.1, 2.8], "optB88-vdW": [-0.4, 1.9, 3.5], "RPBE": [-1.0, 1.4, 3.1], "range": [1.5, 1.2, 1.1], "range_without_RPBE": [1.5, 1.2, 1.1]}}, "from_the_gas": {"about": "Of an ideal gas that is trapped at every collision, and then either leaves or takes this step, on 15 sites a nm².", "collisions_per_site_and_s_at_10_Pa": [12000.0, 11000.0, 10000.0], "log10_chance_per_collision": {"rev-vdW-DF2": [-9.6, -8.6, -7.9], "r²SCAN+rVV10": [-7.5, -6.9, -6.5], "optB88-vdW": [-10.0, -9.0, -8.2], "RPBE": [-18.2, -15.7, -13.9], "range": [10.7, 8.8, 7.4], "range_without_RPBE": [2.5, 2.1, 1.7]}}}, "in_rev-vdW-DF2": {"apart": {"CH3CHCH2*": "C to 1 Al (×2)", "CH3CHCH*": "C to 1 Al and 1 Cu; C to 1 Cu", "H*": "H to 1 Al and 1 Cu"}, "along_the_path": {"before": {"eV_against_the_top_on_the_structures_mesh": -0.82, "parting_C1–H2_Å": 1.1, "bonded": "C to 1 Al; C to 1 Cu"}, "top": {"eV_against_the_top_on_the_structures_mesh": 0.0, "parting_C1–H2_Å": 1.47, "bonded": "C to 1 Al and 1 Cu; H to 1 Cu; C to 1 Cu"}, "after": {"eV_against_the_top_on_the_structures_mesh": -0.83, "parting_C1–H2_Å": 2.86, "bonded": "C to 1 Al and 1 Cu; H to 1 Al and 1 Cu; C to 1 Cu"}}, "at_the_top": {"bonds_to_the_slab_Å": {"C1–Al(s)": [2.0], "C1–Cu(s)": [2.18], "H2–Cu(s)": [1.67], "C4–Cu(s)": [2.17]}, "own_bonds_Å": {"C1–H3": 1.1, "C1–C4": 1.44, "C4–H5": 1.1, "C4–C6": 1.5, "C6–H7": 1.1, "C6–H8": 1.1, "C6–H9": 1.11}, "bader_charge_e": -1.0, "bader_charges_e": {"C1": -0.71, "H2": -0.26, "H3": 0.05, "C4": -0.13, "H5": 0.0, "C6": 0.03, "H7": 0.01, "H8": 0.0, "H9": 0.01}, "work_function_eV": {"clean": 4.6, "with_it": 4.28}, "d_band_centre_of_the_bonded_atoms_when_clean_eV": -3.3, "largest_move_of_a_slab_atom_Å": 0.29, "wavenumbers_cm-1": "966i 69 113 180 205 277 301 433 560 635 767 897 979 1001 1048 1142 1194 1347 1354 1424 1429 1435 2905 2947 2972 2983 3009", "structure_Å": "C1 0.00 0.00 1.40; H2 1.32 -0.13 0.76; H3 0.56 0.39 2.27; C4 -0.61 -1.29 1.60; H5 -1.60 -1.45 1.14; C6 -0.30 -2.14 2.79; H7 -0.62 -3.19 2.64; H8 0.77 -2.14 3.03; H9 -0.85 -1.76 3.68; Cu(s) 0.69 -1.39 -0.13; Al(s) -0.78 1.15 -0.05"}}, "notes": ["In RPBE the reactant lies above the free molecule at this structure, so that method's rates here mean little.", "No barrier was sought between the gas and its adsorbed state."], "run_times": ["a search for a fragment's poses with the learned potential PET-MAD (81 atoms): 365 s on 16 vCPUs (AMD EPYC).", "a search for a step's saddles with the learned potential PET-MAD (81 atoms): 639 s on 16 vCPUs (Intel Xeon).", "rev-vdW-DF2 search for a saddle and its ends in our DFT code, with the learned potential PET-MAD choosing the steps, 2 runs (81 atoms): 448 to 2,014 s each on 16 vCPUs (AMD EPYC, Intel Xeon).", "rev-vdW-DF2 relaxation of a slab in our DFT code (72 atoms): 53 s on 16 vCPUs (Intel Xeon).", "rev-vdW-DF2 single point on a slab in our DFT code, with a search for lower electronic states, 3 runs (72 to 81 atoms): 18 to 358 s each on 16 vCPUs (AMD EPYC, Intel Xeon).", "r²SCAN+rVV10 single point on a slab in our DFT code, with a search for lower electronic states, 2 runs (72 to 81 atoms): 322 to 377 s each on 16 vCPUs (Intel Xeon).", "optB88-vdW single point on a slab in our DFT code, with a search for lower electronic states, 2 runs (72 to 81 atoms): 32 to 49 s each on 16 vCPUs (AMD EPYC, Intel Xeon).", "RPBE single point on a slab in our DFT code, with a search for lower electronic states, 2 runs (72 to 81 atoms): 27 to 91 s each on 16 vCPUs (AMD EPYC, Intel Xeon).", "searches for saddles and their ends with a learned potential, and not DFT (81 atoms): 10 s on one shared H100.", "rev-vdW-DF2 force constants of an adsorbate by finite differences in our DFT code, 2 runs (81 atoms): 314 to 364 s each on 16 vCPUs (AMD EPYC)."]}